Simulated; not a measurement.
{"step": "Si2Cl6* → SiCl2SiCl3* + Cl*", "covered_by": "CH2CHCH2*, 6 in the cell, or 3.8 a nm²", "face": "PtSi(011)", "about": "Part of a network of reactions for the thermal atomic layer deposition of PtSi on itself. The slab was cut from the crystal at rev-vdW-DF2's lattice (a = 5.657, b = 3.626, c = 5.967 Å), and is 8.2 Å thick, with its lowest 50% of atoms held and Si outermost. In rev-vdW-DF2 it had the lowest surface energy of 37 endings of 9 low-index faces that aren't polar, each in its smallest cell, at chemical potentials midway between those of the film's equilibria with its two neighbouring solids. In rev-vdW-DF2's tests of this slab with Cl, CO and an adatom, a finer k-mesh than the energies' moved an energy of adsorption by up to 0.02 eV (1.4%), and more held layers by 0.11 eV (9.7%), where the percentages are of those energies' mean size.", "method": "Plane-wave PAW DFT in our DFT code. rev-vdW-DF2 made the structures and vibrations, from starts that learned potentials proposed, and r²SCAN+rVV10, optB88-vdW and RPBE are single points on those structures. optB88-vdW is close kin to rev-vdW-DF2, so their agreement shows little. RPBE has no dispersion, so it binds large fragments too weakly, to the slab and to each other. A star marks what is adsorbed. Energies are electronic, with no zero-point energy unless they say so. PET-MAD ran with D3 dispersion. The slab is Pt48Si48, with its lowest 48 atoms held, in a cell of 1.58 nm² by 30 Å, with a dipole correction. Its k-mesh is 2×2 shifted for structures and 2×2 shifted for energies, which are extrapolated from a Gaussian smearing of 0.2 eV. Each energy had a search for lower electronic states. rev-vdW-DF2's also tested for a magnet, and the other methods have spin only where it found one. In a bond or a structure the slab's atoms are marked (s) and the layer's (l), and z is from the slab's highest atom under the layer alone. Atoms count as bonded within 1.22 times the sum of their covalent radii plus 0.1 Å, and hollows of different stacking aren't told apart. Wavenumbers are with the slab held still, so by the reduced mass the stretch of a bond to one of its atoms is too low, by up to about half where that atom is much the lighter. The layer is held still too, so the stretch of a heavy atom's bond to one of its light atoms can be several times too low. The layer's copies are spectators, and whatever the equation names is added to them. Every structure has that same count, which stay whole on the slab but are arranged anew, and its energy is taken against the layer alone, as its own search arranged it, which needn't be the lowest way. What is added can squeeze the spectators into the rest of a small cell, which can cost more than on a wide face at this coverage. Only a metal atom that is added, bare or in a complex, may bond to spectators, and not if one of its ligands is their like. Any other bond to one counts as another species, and so as another step. Whether such a layer would form, or last at a process's temperature, isn't tested here. Each reactant and product is at its lowest found, in a cell of its own with the whole layer. But Si2Cl6* was sought by landing the free molecule, so a lower form may lie behind a barrier. A path may pass through such a form, and the values still count from the given one.", "the_layer_alone_in_rev-vdW-DF2": {"copies_by_their_bonds": {"C to 1 Si": 4, "C to 1 Pt; C to 1 Si (×2)": 2}}, "search": "The learned potential PET-MAD began 18 scans and 40 guesses with the bonds half made, tried tops in 80 further arrangements of the spectators, and refined the lowest. DFT tried 3 of its lowest paths, and a lower one may exist. Moves between sites, of the spectators too, are taken to be faster than the step.", "known_errors": ["Against 15 barriers of small molecules on Ru, Rh, Ir and NiAl, derived from measurements (three are those of functionals that match molecular beams, one of them RPBE), the mean absolute error was 0.41 eV (46% of the mean size) in rev-vdW-DF2, 0.50 (55%) in r²SCAN+rVV10, 0.35 (39%) in optB88-vdW and 0.16 (18%) in RPBE. On average rev-vdW-DF2 put the 7 from the gas 0.56 eV (77%) too low, the 5 splittings on the surface 0.29 eV (31%) too low and the 3 recombinations 0.28 eV (22%) too high. In rev-vdW-DF2, 29 differences between them of over 0.2 eV (0.87 on average) were 58% off, and 86% had the right sign. So rev-vdW-DF2 missed our pass mark (0.2 eV and 25%, with differences under 50% off and 85% right in sign). RPBE met it. Trends between faces are barely tested. No measured case had a halogen, a precursor or a large ligand, or was on Mo or a silicide.", "That check is of clean faces. Among spectators only two values were checked, water's binding among O on Ru and CO's barrier to burning among O on Rh (with 0.44 of a layer, against the measured 0.5), and the mean absolute error was 0.18 eV (20% of the mean size) in rev-vdW-DF2, 0.33 (37%) in r²SCAN+rVV10, 0.18 (21%) in optB88-vdW and 0.27 (30%) in RPBE. These are too few for a pass.", "A lower arrangement may exist. A fragment that is no step's reactant has seldom had such a start.", "Of 161 random states and tops on covered faces, a search twice as long from another seed found one lower by over 0.1 eV for 29 (18%), by 1.12 eV at most, and only a higher one for 25. It found one for 1 of the 2 that had none.", "In 14 random cases with no spin in the narrower cells, VASP's r²SCAN+rVV10 gave the saddles' heights over their two ends within 0.008 eV of this program's on average (1.0% of their mean size), and 0.04 eV at worst."], "outcome": "The top is a saddle that was converged on DFT's forces, with a negative curvature along its mode. DFT relaxations from its two sides gave the structures before and after it. Those could stop at 0.05 eV/Å, so either may be a shelf and no true minimum.", "top_above_the_reactants_eV": {"covered": {"rev-vdW-DF2": 1.22, "r²SCAN+rVV10": 1.48, "optB88-vdW": 1.1, "RPBE": 1.15, "range": "0.38 eV, 31% of their mean size (0.38 eV without RPBE)"}, "clean": {"rev-vdW-DF2": 0.41, "r²SCAN+rVV10": 0.38, "optB88-vdW": 0.46, "RPBE": 0.84}}, "top_above_the_free_molecule_eV": {"covered": {"rev-vdW-DF2": 0.61, "r²SCAN+rVV10": 0.82, "optB88-vdW": 0.24, "RPBE": 1.61, "range": "1.37 eV, 167% of their mean size (0.58 eV without RPBE)", "signs": "agree"}, "clean": {"rev-vdW-DF2": -0.1, "r²SCAN+rVV10": -0.19, "optB88-vdW": -0.21, "RPBE": 1.19}}, "rates": {"about": "By transition-state theory, at kT/h over the highest in free energy of the top and the two sides, with no tunnelling, diffusion or count of equivalent paths. Where two fragments meet, a constant is per site, and is to be multiplied by both coverages. The adsorbate's atoms vibrate harmonically on a rigid slab, with imaginary modes and those under 50 cm⁻¹ raised to that, which understates the entropy of what is loosely bound. They leave out the layer's own vibrations and the entropy of its arrangements. The products apart have no energy here, so no rise to them is counted.", "°C": [200, 300, 400], "forward": {"rev-vdW-DF2_zero_point_change_to_the_top_eV": -0.05, "rev-vdW-DF2_prefactor_over_the_top_at_300_°C_per_s": "8.6e+12", "log10_rate_constant_per_s": {"rev-vdW-DF2": [0.4, 2.6, 4.2], "r²SCAN+rVV10": [-2.4, 0.3, 2.3], "optB88-vdW": [1.7, 3.7, 5.1], "RPBE": [1.1, 3.2, 4.7], "range": [4.1, 3.4, 2.8], "range_without_RPBE": [4.1, 3.4, 2.8]}}, "from_the_gas": {"about": "Of an ideal gas that is trapped at every collision, and then either leaves or takes this step, on 15 sites a nm². It assumes a free way to where the path begins, which may be a ready hole in the layer, so the real chance may be orders of magnitude lower.", "collisions_per_site_and_s_at_10_Pa": [4900.0, 4500.0, 4100.0], "log10_chance_per_collision_if_the_way_in_is_free": {"rev-vdW-DF2": [-10.8, -9.5, -8.5], "r²SCAN+rVV10": [-13.0, -11.3, -10.1], "optB88-vdW": [-6.8, -6.2, -5.7], "RPBE": [-21.5, -18.3, -16.0], "range": [14.7, 12.1, 10.3], "range_without_RPBE": [6.2, 5.1, 4.4]}}}, "in_rev-vdW-DF2": {"apart": {"Si2Cl6*": "it lies clear of the slab", "Cl*": "Cl to 1 Si"}, "along_the_path": {"before": {"eV_against_the_top_on_the_structures_mesh": -0.77, "parting_Si5–Cl6_Å": 2.05, "bonded": "it lies clear of the slab"}, "top": {"eV_against_the_top_on_the_structures_mesh": 0.0, "parting_Si5–Cl6_Å": 2.53, "bonded": "Cl to 1 Si"}, "after": {"eV_against_the_top_on_the_structures_mesh": -0.15, "parting_Si5–Cl6_Å": 3.41, "bonded": "Cl to 1 Si"}}, "at_the_top": {"bonds_to_the_slab_Å": {"Cl6–Si(s)": [2.25]}, "own_bonds_Å": {"Cl1–Si2": 2.06, "Si2–Cl3": 2.06, "Si2–Cl4": 2.06, "Si2–Si5": 2.38, "Si5–Cl6": 2.53, "Si5–Cl7": 2.09, "Si5–Cl8": 2.09}, "bader_charge_e": -0.68, "bader_charges_e": {"Cl1": -0.72, "Si2": 2.06, "Cl3": -0.72, "Cl4": -0.72, "Si5": 1.54, "Cl6": -0.65, "Cl7": -0.73, "Cl8": -0.72}, "work_function_eV": {"the_layer_alone": 4.15, "with_it": 4.87}, "wavenumbers_cm-1": "102i 9 14 19 28 39 46 60 65 92 114 117 128 157 169 176 193 229 331 436 503 518 553 557", "to_the_nearest_spectators_Å": ["Cl6–H(l) 2.83", "Cl6–H(l) 2.83", "Cl8–H(l) 2.94"], "structure_Å": "Cl1 0.00 0.00 7.28; Si2 -0.37 1.61 6.05; Cl3 -1.42 3.03 7.12; Cl4 1.43 2.43 5.47; Si5 -1.47 0.84 4.09; Cl6 -0.85 -0.62 2.12; Cl7 -1.63 2.61 2.99; Cl8 -3.40 0.29 4.64; Si(s) -0.54 -0.91 -0.09; H(l) -3.09 -2.36 2.27; H(l) 1.60 -0.69 3.53; H(l) -6.26 -0.09 4.08"}}, "notes": ["In RPBE the reactant lies above the free molecule at this structure, so barriers and rates from that state mean little there."], "doubts": ["Some of these results are doubtful; see the notes after them."], "notes_on_the_results": {"doubts": ["Past the top one product has yet to bond to the surface. DFT didn't follow the rest of the way, so the barrier may be too low."]}, "run_times": ["a search for a fragment's layers with the learned potential PET-MAD (208 atoms): 12,442 s on 16 vCPUs (AMD EPYC).", "anneals by molecular dynamics, and relaxations with a learned potential, and not DFT (144 atoms): 141 s on one shared H100.", "relaxations with a learned potential, and not DFT (144 atoms): 2 s on one shared H100.", "rev-vdW-DF2 relaxation of a slab in our DFT code, 4 runs (144 atoms): 504 to 776 s each on 16 vCPUs (AMD EPYC).", "rev-vdW-DF2 single point on a slab in our DFT code, with a search for lower electronic states, 4 runs (144 to 152 atoms): 59 to 1,363 s each on 16 vCPUs (AMD EPYC, Intel Xeon).", "a search for a fragment's poses with the learned potential PET-MAD (104 atoms): 710 s on 16 vCPUs (AMD EPYC).", "a search for a step's saddles with the learned potential PET-MAD, 2 runs (104 to 152 atoms): 1,760 to 3,832 s each on 16 vCPUs (AMD EPYC, Intel Xeon).", "a search for a fragment's poses among spectators with the learned potential PET-MAD (152 atoms): 1,078 s on 16 vCPUs (Intel Xeon).", "rev-vdW-DF2 search for a saddle and its ends in our DFT code, with the learned potential PET-MAD choosing the steps (152 atoms): 2,477 s on 16 vCPUs (Intel Xeon).", "r²SCAN+rVV10 single point on a slab in our DFT code, with a search for lower electronic states, 2 runs (144 to 152 atoms): 294 to 520 s each on 16 vCPUs (Intel Xeon).", "optB88-vdW single point on a slab in our DFT code, with a search for lower electronic states, 2 runs (144 to 152 atoms): 85 to 249 s each on 16 vCPUs (Intel Xeon).", "RPBE single point on a slab in our DFT code, with a search for lower electronic states, 2 runs (144 to 152 atoms): 57 to 83 s each on 16 vCPUs (AMD EPYC, Intel Xeon).", "rev-vdW-DF2 force constants of an adsorbate by finite differences in our DFT code, 2 runs (152 atoms): 793 to 996 s each on 16 vCPUs (Intel Xeon)."]}